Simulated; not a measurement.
{"formula": "BiCu2O2(AsO4)", "space_group": "Pnma", "property": "lattice thermal conductivity", "of": {"temperature_K": 600}, "method": {"name": "the phonons' Boltzmann equation with three-phonon, four-phonon and isotope scattering but none by spins, and wave-like tunnelling between branches, on forces from r²SCAN", "program": "The DFT code, phono3py 4.13 and FourPhonon 1.3, with our own scripts for the force constants", "known_error": "In our test of r²SCAN near 300 K on 7 crystals with such strongly damped phonons, it was typically a factor of 1.4 from the measured value, and mostly too low. None of those was a metal or a magnet, or held hydrogen."}, "notes": ["The crystal is taken as perfectly ordered, and any mixing of its elements on one kind of site, as in a solid solution, would usually lower the conductivity, and greatly if their masses differ widely.", "The conductivity is a mean over directions, for the perfect lattice as it is at 0 K, whether or not that survives to this temperature.", "The force constants were fitted to the forces in 18 randomly displaced supercells, with Born charges found by perturbation theory with PBEsol+U, on the crystal as relaxed in that, with a U of 7 eV on Cu.", "The strongest bonds set the cubic forces' share, which says little of a loosely held atom.", "The carriers' medians are weighted by the heat that each mode carries, and that of the free path needn't be the product of the other two. These medians follow whichever modes still carry the heat, so more scattering can raise them.", "The carriers' speed along a direction is only its part that way, and the figures that name no direction are of the mean.", "Branches are counted from the lowest at each wavevector.", "The phonons' mesh has 105 wavevectors, and a listed mode's share of the heat is that of all its equivalent wavevectors together. The modes nearest Γ also stand for the longer waves that the mesh misses, so their shares, and those of the lowest frequencies, depend on the mesh. The four-phonon rates are sampled at random, so the lifetime and share of a mode that is scattered mostly that way can be far off.", "Tunnelling between branches is in the conductivity, and is left out of the shares of the heat and of the medians.", "An element's sites are numbered in the order in which the structure lists them.", "The heat capacity and the diffusivity too are the vibrations' alone.", "Wavevectors q are in the reciprocal axes of the conventional cell.", "The vibrations are calculated without spin–orbit coupling, which can shift them with such heavy atoms.", "The remaining notes are on the crystal's structure and ground state.", "r²SCAN binds monovalent Cu in oxides too weakly against divalent Cu and the metal, by about 0.1 eV for each Cu atom in our test against measurement. So it makes Cu₂O unstable against CuO and Cu, though the real one is stable.", "r²SCAN can choose the wrong magnetic order, or give one to a crystal that really has none."], "caution": "Some of these results are doubtful; see the notes after them.", "values": {"conductivity_W_per_m_K": 1.6, "conductivity_by_axis_W_per_m_K": {"a": 1.2, "b": 2.6, "c": 1.1}, "isotopically_pure_conductivity_W_per_m_K": 1.6, "conductivity_in_100_nm_grains_W_per_m_K": 1.5, "conductivity_by_axis_within_one_100_nm_grain_W_per_m_K": {"a": 1.1, "b": 2.5, "c": 0.99}, "frequency_below_which_heat_is_carried_in_100_nm_grains_cm-1": {"50%": 68, "90%": 416}, "percent_of_heat_by_the_lowest_three_branches_in_100_nm_grains": 38, "lattice_thermal_diffusivity_mm2_per_s": 0.53, "isochoric_heat_capacity_MJ_per_m3_K": 3.09, "heat_carriers": {"median_free_path_nm": 4.5, "median_speed_km_per_s": 1.9, "median_lifetime_ps": 2.7, "percent_of_heat_capacity_that_carries_half_the_heat": 1.7}, "heat_carriers_along_the_best_direction": {"median_speed_km_per_s": 1.5, "median_lifetime_ps": 1.6, "percent_of_heat_capacity_that_carries_half_the_heat": 2.5}, "heat_carriers_along_the_worst_direction": {"median_speed_km_per_s": 1.5, "median_lifetime_ps": 5.0, "percent_of_heat_capacity_that_carries_half_the_heat": 0.26}, "frequency_below_which_heat_is_carried_cm-1": {"50%": 54, "90%": 367}, "percent_of_heat_by_frequency_cm-1": {"0 to 100": 63, "100 to 200": 20, "200 to 300": 5, "300 to 400": 3, "400 to 500": 2, "500 to 600": 4, "over 600": 3}, "percent_of_heat_by_branch": {"1": 12, "2": 19, "3": 12, "4": 4, "5": 6, "6": 2, "7 to 120": 44}, "modes_that_carry_the_most_heat": [{"branch": 2, "at": "q = (0, 1/7, 0)", "equivalent_wavevectors": 2, "frequency_cm-1": 21, "speed_km_per_s": 2.3, "lifetime_ps": 26, "percent_of_heat": 3.8}, {"branch": 3, "at": "q = (0, 1/7, 0)", "equivalent_wavevectors": 2, "frequency_cm-1": 49, "speed_km_per_s": 4.0, "lifetime_ps": 8.0, "percent_of_heat": 3.5}, {"branch": 2, "at": "q = (1/3, 0, 0)", "equivalent_wavevectors": 2, "frequency_cm-1": 23, "speed_km_per_s": 2.5, "lifetime_ps": 18, "percent_of_heat": 3.4}, {"branch": 2, "at": "q = (1/3, 1/7, 0)", "equivalent_wavevectors": 4, "frequency_cm-1": 35, "speed_km_per_s": 2.5, "lifetime_ps": 11, "percent_of_heat": 3.4}, {"branch": 1, "at": "q = (0, 1/7, 1/5)", "equivalent_wavevectors": 4, "frequency_cm-1": 28, "speed_km_per_s": 2.2, "lifetime_ps": 11, "percent_of_heat": 2.4}, {"branch": 5, "at": "q = (1/3, 0, 1/5)", "equivalent_wavevectors": 4, "frequency_cm-1": 50, "speed_km_per_s": 2.7, "lifetime_ps": 6.7, "percent_of_heat": 2.4}, {"branch": 3, "at": "q = (0, 0, 1/5)", "equivalent_wavevectors": 2, "frequency_cm-1": 30, "speed_km_per_s": 3.3, "lifetime_ps": 8.4, "percent_of_heat": 2.3}, {"branch": 3, "at": "q = (1/3, 0, 0)", "equivalent_wavevectors": 2, "frequency_cm-1": 34, "speed_km_per_s": 3.1, "lifetime_ps": 7.9, "percent_of_heat": 2.3}], "heat_capacity_weighted_anharmonic_linewidth_percent_of_frequency": 4.4, "cubic_forces_at_classical_thermal_displacements_percent_of_harmonic": 24, "four_phonon_percent_of_heat_carrying_phonons_scattering": 25, "tunnelling_percent_of_conductivity": 33}, "structure": {"cell": {"a": 12.181, "b": 5.248, "c": 7.774}, "sites": [["Bi", "4c", 0.0572, 0.25, 0.148], ["Cu", "4c", 0.1328, 0.25, 0.7252], ["Cu", "4c", 0.3034, 0.25, 0.4589], ["As", "4c", 0.3732, 0.25, 0.9828], ["O", "4c", 0.3775, 0.25, 0.7681], ["O", "4c", 0.4979, 0.25, 0.0714], ["O", "8d", 0.0894, 0.502, 0.8921], ["O", "8d", 0.2001, 0.0064, 0.5617]], "relaxed_in": "r²SCAN", "starting_structure": "a calculated one from the Materials Project"}, "ground_state": {"method": "r²SCAN", "program": "dft", "energy_above_hull_meV_per_atom": 18, "magnetic_order": "antiferromagnetic"}, "notes_on_the_results": {"notes": ["The forces are those of the antiferromagnetic state that was calculated, at 0 K. Its spins then have less symmetry than the crystal, so the fit averages the force constants over their domains, and misses the harmonic forces by 0.4%. Heat that the spins carry is left out, and so is their scattering of phonons. That scattering would lower the lattice's part, above all where the spins are disordered. In our test at 300 K, MnF₂, MnO and MnTe, and NiO and Fe₂O₃ with a U, came out at 0.7 to 1.4 times their measured conductivities, but Cr₂O₃ at 3.4 times.", "The conductivity would be 28% higher without four-phonon scattering, and 1% lower in the relaxation-time approximation.", "Our own correction for the longest sound waves, which phono3py's mesh samples poorly, gives 10% of the conductivity.", "The grains' walls are taken to scatter every phonon. The conductivity in grains includes 0.54 W/(m K) of tunnelling, which was calculated again with the walls' scattering added to the modes' widths. The values by axis within one grain include tunnelling.", "Tunnelling isn't calculated again for the mean values without four-phonon scattering and with one isotope of each element, but is held at 0.54 W/(m K).", "By the fitted force constants, the lowest optical mode at Γ is 43 cm⁻¹, moving the atoms mostly along b, with 90% of its kinetic energy on Bi; and the lowest mode of the waves that double the cell, at q = (1/2, 0, 0), is 30 cm⁻¹, moving the atoms mostly along b, with 58% of its kinetic energy on Bi, 20% on Cu (10% on Cu1) and 13% on O. Under 40 cm⁻¹ the fit can be off by tens of cm⁻¹, and can hide a weak instability. A mode can be low because its atoms are heavy, so these shares needn't show which atom is held most loosely.", "At 600 K its phonons are strongly damped. Heat then also shifts their frequencies, which is left out, and can change the value by a third or more.", "A separate calculation of its harmonic spectrum, by frozen waves, found no imaginary mode at its own wavevectors.", "The remaining notes are on the crystal's structure and ground state.", "In its magnetic order, a distortion shifts atoms by up to 0.02 Å, which is averaged out in the structure that is given.", "Without a U, the gap in r²SCAN of a compound with moments on an open d shell can be several times too narrow."]}, "run_times": {"this_property": ["Drawing of randomly displaced supercells: 6 s on 4 vCPUs (AMD EPYC).", "r²SCAN single point, 22 runs (spin-polarised): from 1.8 min (240 atoms, 4 k-points) to 8.9 min (400 atoms, 4 k-points) on 16 vCPUs (AMD EPYC), summing to 1.8 h.", "PBEsol+U single point, 3 runs (80 atoms, spin-polarised): from 25 s (12 k-points) to 52 s (48 k-points) on 16 vCPUs (AMD EPYC), summing to 1.9 min.", "PBEsol+U search for the lowest filling of the orbitals (80 atoms, 4 k-points, spin-polarised, light settings): 90 s on 4 vCPUs (AMD EPYC).", "PBEsol+U relaxation (80 atoms, 12 k-points, spin-polarised, 7 steps): 53 s on 16 vCPUs (AMD EPYC).", "PBEsol+U single point with band energies, 2 runs (80 atoms, 48 k-points, spin-polarised): 61 s (bands at 5 k-points) and 3.0 min (bands at 55 k-points) on 16 vCPUs (AMD EPYC).", "PBEsol+U DFPT permittivity and Born charges with their ground state (80 atoms, 16 k-points, further k-points of its own for the field's response, spin-polarised): 5.8 min on 16 vCPUs (AMD EPYC).", "phono3py and FourPhonon, phonon Boltzmann transport with three-phonon scattering and randomly sampled four-phonon processes, after a fit of force constants to given forces (40 atoms, 105 three-phonon q-points): 5.3 min on 16 vCPUs (AMD EPYC).", "Together these used 34 vCPU-hours."]}}